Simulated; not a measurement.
{"material": "amorphous La₀.₆Zr₀.₄O₁.₇ on AlGaAs₂", "family": "amorphous insulators on silicon, germanium and other cubic channels", "design": {"channel": "AlGaAs2", "host": "La", "guest": "Zr", "share": 0.4, "nitrogen": 0}, "what": "one periodic stack of amorphous La₀.₆Zr₀.₄O₁.₇ and AlGaAs₂(001), with two interfaces", "formula": "Al24Ga24La26Zr17As40O85", "method": "A stack is periodic, with two abrupt interfaces on AlGaAs₂(001), and has no native oxide, interlayer, hydrogen or fixed charge. Both of the channel's faces end in Al and Ga. The insulator has just enough extra anions to take the electrons of the faces' cut bonds. The channel is an unstrained, ordered cell of eight atoms, and not a random alloy. The insulator was melted and quenched between the faces by the learned potential PET-MAD, with every mass set to 25 u, under restraints that keep the channel whole, its back bonds free of anions, the anions apart and the film unpolarised. Then r²SCAN relaxed it for up to about eight steps at one k-point, with the channel's inner planes held, and lined up the two sides by the potentials at their atoms. The insulator's edges are medians over 6 cells of the glass alone, which PET-MAD quenched and r²SCAN relaxed. They are from PBE0 with 1/ε∞ of exact exchange, in one snapshot of PET-MAD's zero-point and 300 K vibrations. The channel's edges are HSE06's at r²SCAN's lattice, with the valence edge raised as spin–orbit coupling raises r²SCAN's. The code is our DFT code, but for the channel's lattice and spin–orbit shift and the glass's ε∞, which are VASP's.", "check_against_measurements": {"summary": "This method failed its check, against internal photoemission from one group on 12 channels and photoemission from seven groups on silicon. Between channels, a change in the insulator's conduction edge over the channel's valence edge was 0.68 eV off (root mean square), where 0.5 was allowed and predicting no change gives 0.70. A change of insulator was 0.69 eV off for electrons, against 0.64, and 0.87 for holes, against 0.92. Without silica, both were about twice as far off as predicting no change. Against internal photoemission, the conduction edges of insulators other than silica lay 0.5 eV too low on silicon, on average, and 0.5 eV too high on germanium. Barriers for holes were 0.7 eV too high on average, and Al₂O₃'s and HfO₂'s on silicon 0.9 to 2.3 eV too high. Nine of the alloy channels weren't compared, SiGe among them. The channel's gap, which the barrier for electrons subtracts, is unchecked, as are the density, the permittivity and the bonds.", "properties": {}}, "caveats": ["The potential feels no long-range field, and it sets where the ions near the interface end up, and so the interface's dipole. Melting eight pairs again in r²SCAN moved their mean barriers by up to 0.7 eV, and the standard errors leave that out.", "A stack has a gap if r²SCAN gives it over 0.3 eV at its one k-point. The others are averaged in, and the mean is unsound if they are the majority.", "By our own rule, a cell is partly crystallised if its cations' strongest Bragg peak is over half a perfect crystal's. Glassy ones have 0.15 to 0.4 of it, and some lie between.", "The hybrid's gaps of these glasses can miss those of real films by about 2 eV either way. Silica's is 9.9 eV against a measured 8.9 (Afanas'ev and Stesmans, 2000)."], "this_stack": {"electron_barrier_ev": 1.692, "hole_barrier_ev": 2.122, "r2scan_gap_at_one_k_point_ev": 2.016}, "mean_of_all_stacks": {"electron_barrier_ev": 1.336, "hole_barrier_ev": 2.476, "percent_with_a_gap": 100.0}, "partly_crystallised": false, "strongest_bragg_peak_of_the_cations": 0.244, "mean_atom_of_the_channel_faces": {"bonds_to_insulator_anions": 1.875, "bonds_to_insulator_cations": 0.0, "bonds_along_the_face": 0.0, "share_with_under_four_bonds": 0.125}, "largest_force_left_ev_angstrom": 0.174, "quench_ps": 13.8, "structure_from_learned_potential": {"lattice_angstrom": [[11.347, 0.0, 0.0], [0.0, 11.347, 0.0], [0.0, 0.0, 31.617]], "sites_fractional": [["Al", 0.9789, 0.9752, 0.4555], ["Ga", 0.2801, 0.2545, 0.4499], ["Al", 0.961, 0.4618, 0.4552], ["Ga", 0.2402, 0.7271, 0.446], ["Al", 0.5341, 0.0683, 0.4529], ["Ga", 0.7534, 0.2612, 0.4385], ["Al", 0.487, 0.4692, 0.442], ["Ga", 0.7715, 0.7772, 0.447], ["As", 0.1245, 0.3719, 0.4101], ["As", 0.381, 0.1235, 0.4029], ["As", 0.1252, 0.8752, 0.4082], ["As", 0.3813, 0.6231, 0.4031], ["As", 0.626, 0.3776, 0.3943], ["As", 0.88, 0.1149, 0.4044], ["As", 0.6279, 0.8962, 0.4077], ["As", 0.8761, 0.6204, 0.4077], ["Al", 0.0036, 0.2487, 0.3611], ["Ga", 0.2491, 0.9967, 0.3597], ["Al", 1.0, 0.748, 0.3607], ["Ga", 0.2455, 0.4967, 0.36], ["Al", 0.4987, 0.2484, 0.3559], ["Ga", 0.7521, 0.0021, 0.3578], ["Al", 0.5073, 0.7585, 0.3607], ["Ga", 0.7549, 0.5077, 0.357], ["As", 0.1246, 0.125, 0.314], ["As", 0.3754, 0.375, 0.314], ["As", 0.1246, 0.625, 0.314], ["As", 0.3754, 0.875, 0.314], ["As", 0.6246, 0.125, 0.314], ["As", 0.8754, 0.375, 0.314], ["As", 0.6246, 0.625, 0.314], ["As", 0.8754, 0.875, 0.314], ["Al", 0.0, 0.0, 0.2692], ["Ga", 0.25, 0.25, 0.2692], ["Al", 0.0, 0.5, 0.2692], ["Ga", 0.25, 0.75, 0.2692], ["Al", 0.5, 0.0, 0.2692], ["Ga", 0.75, 0.25, 0.2692], ["Al", 0.5, 0.5, 0.2692], ["Ga", 0.75, 0.75, 0.2692], ["As", 0.1246, 0.375, 0.2243], ["As", 0.3754, 0.125, 0.2243], ["As", 0.1246, 0.875, 0.2243], ["As", 0.3754, 0.625, 0.2243], ["As", 0.6246, 0.375, 0.2243], ["As", 0.8754, 0.125, 0.2243], ["As", 0.6246, 0.875, 0.2243], ["As", 0.8754, 0.625, 0.2243], ["Al", 0.0, 0.25, 0.1794], ["Ga", 0.25, 0.0, 0.1794], ["Al", 0.0, 0.75, 0.1794], ["Ga", 0.25, 0.5, 0.1794], ["Al", 0.5, 0.25, 0.1794], ["Ga", 0.75, 0.0, 0.1794], ["Al", 0.5, 0.75, 0.1794], ["Ga", 0.75, 0.5, 0.1794], ["As", 0.1246, 0.125, 0.1346], ["As", 0.3754, 0.375, 0.1346], ["As", 0.1246, 0.625, 0.1346], ["As", 0.3754, 0.875, 0.1346], ["As", 0.6246, 0.125, 0.1346], ["As", 0.8754, 0.375, 0.1346], ["As", 0.6246, 0.625, 0.1346], ["As", 0.8754, 0.875, 0.1346], ["Al", 0.006, 0.9977, 0.0887], ["Ga", 0.2577, 0.2411, 0.0896], ["Al", 0.9976, 0.5073, 0.0901], ["Ga", 0.2472, 0.7501, 0.0861], ["Al", 0.4983, 0.9987, 0.0914], ["Ga", 0.7479, 0.2537, 0.0907], ["Al", 0.5027, 0.4979, 0.0879], ["Ga", 0.7479, 0.7478, 0.0902], ["As", 0.1262, 0.3719, 0.0493], ["As", 0.386, 0.1176, 0.0432], ["As", 0.1264, 0.882, 0.0363], ["As", 0.3816, 0.6239, 0.0391], ["As", 0.63, 0.3759, 0.0423], ["As", 0.8741, 0.1247, 0.0486], ["As", 0.6091, 0.8653, 0.0473], ["As", 0.8774, 0.6366, 0.0438], ["Al", 0.9757, 0.2737, 0.0075], ["Ga", 0.2861, 0.9843, 0.992], ["Al", 0.9534, 0.7987, 0.997], ["Ga", 0.2538, 0.4826, 0.004], ["Al", 0.5407, 0.2171, 0.9996], ["Ga", 0.7358, 0.9995, 0.0112], ["Al", 0.4849, 0.7722, 0.9914], ["Ga", 0.7725, 0.4918, 0.0], ["Zr", 0.5909, 0.6644, 0.7937], ["O", 0.8228, 0.8669, 0.5721], ["Zr", 0.2755, 0.4713, 0.8823], ["O", 0.761, 0.5469, 0.945], ["O", 0.7104, 0.765, 0.5017], ["O", 0.5637, 0.9145, 0.576], ["Zr", 0.1749, 0.0461, 0.6426], ["Zr", 0.1446, 0.4086, 0.7576], ["O", 0.6509, 0.2698, 0.9022], ["O", 0.1105, 0.5622, 0.879], ["O", 0.1896, 0.8227, 0.8682], ["O", 0.2711, 0.1756, 0.6192], ["O", 0.2856, 0.2809, 0.7584], ["O", 0.0341, 0.7529, 0.5787], ["O", 0.7573, 0.7376, 0.7796], ["La", 0.2411, 0.7752, 0.5641], ["O", 0.1262, 0.8598, 0.6704], ["O", 0.4273, 0.6772, 0.5728], ["Zr", 0.117, 0.1162, 0.5403], ["O", 0.1872, 0.0323, 0.8114], ["O", 0.4895, 0.4178, 0.7248], ["La", 0.7754, 0.7585, 0.922], ["O", 0.6619, 0.9572, 0.7481], ["O", 0.805, 0.4154, 0.6903], ["O", 0.2589, 0.4449, 0.8186], ["O", 0.8852, 0.3786, 0.9849], ["O", 0.5808, 0.1818, 0.5578], ["La", 0.8913, 0.3909, 0.5509], ["Zr", 0.0484, 0.9091, 0.8449], ["Zr", 0.3032, 0.8553, 0.6884], ["O", 0.3674, 0.6949, 0.6668], ["La", 0.9117, 0.635, 0.8156], ["O", 0.8297, 0.7132, 0.6698], ["O", 0.8456, 0.5069, 0.8655], ["Zr", 0.1177, 0.1469, 0.9156], ["La", 0.6872, 0.3333, 0.7355], ["O", 0.3962, 0.3651, 0.4673], ["O", 0.5036, 0.0009, 0.4999], ["La", 0.208, 0.4296, 0.5283], ["O", 0.5347, 0.3662, 0.6353], ["O", 0.6315, 0.4883, 0.8033], ["O", 0.4418, 0.3955, 0.8743], ["O", 0.2624, 0.0412, 0.7023], ["La", 0.9362, 0.2711, 0.6626], ["Zr", 0.615, 0.0502, 0.692], ["O", 0.7011, 0.9092, 0.6634], ["O", 0.766, 0.1225, 0.8443], ["O", 0.0766, 0.2721, 0.797], ["O", 0.3188, 0.9173, 0.6234], ["O", 0.5211, 0.1618, 0.7317], ["O", 0.0122, 0.0218, 0.895], ["O", 0.5764, 0.4919, 0.4859], ["O", 0.6672, 0.9287, 0.8922], ["O", 0.3452, 0.6332, 0.8818], ["La", 0.7815, 0.547, 0.6381], ["O", 0.6451, 0.1112, 0.9794], ["O", 0.9493, 0.0256, 0.8034], ["O", 0.366, 0.8511, 0.9684], ["O", 0.9865, 0.7232, 0.9501], ["Zr", 0.9021, 0.7468, 0.5392], ["O", 0.2533, 0.0593, 0.941], ["O", 0.0519, 0.0365, 0.5953], ["La", 0.7821, 0.1276, 0.9152], ["O", 0.8507, 0.3596, 0.4705], ["Zr", 0.7458, 0.8061, 0.7178], ["Zr", 0.4185, 0.5762, 0.7146], ["O", 0.8161, 0.6055, 0.5602], ["O", 0.238, 0.9807, 0.5415], ["O", 0.8373, 0.8956, 0.9798], ["La", 0.4314, 0.9886, 0.7698], ["O", 0.9033, 0.8526, 0.4766], ["Zr", 0.5473, 0.3303, 0.5205], ["O", 0.0714, 0.2895, 0.5542], ["O", 0.0049, 0.0676, 0.4973], ["O", 0.7254, 0.1862, 0.6764], ["O", 0.0471, 0.2215, 0.9635], ["O", 0.0584, 0.7974, 0.7938], ["O", 0.5842, 0.6798, 0.724], ["O", 0.4718, 0.9211, 0.6966], ["O", 0.5237, 0.1193, 0.6401], ["O", 0.4113, 0.1679, 0.8232], ["O", 0.5864, 0.5984, 0.6197], ["La", 0.4089, 0.0578, 0.5709], ["O", 0.4174, 0.4023, 0.5558], ["La", 0.6483, 0.4719, 0.8854], ["Zr", 0.9153, 0.1979, 0.8199], ["O", 0.897, 0.8909, 0.7182], ["La", 0.9646, 0.446, 0.9163], ["La", 0.4475, 0.3798, 0.7971], ["O", 0.572, 0.7344, 0.9486], ["La", 0.611, 0.6242, 0.5386], ["O", 0.2375, 0.5414, 0.59], ["La", 0.0718, 0.967, 0.7414], ["La", 0.3809, 0.2572, 0.6819], ["La", 0.2271, 0.6756, 0.8009], ["La", 0.1817, 0.717, 0.9277], ["O", 0.3371, 0.4636, 0.6619], ["O", 0.5184, 0.8393, 0.8125], ["O", 0.2277, 0.6815, 0.4991], ["O", 0.0182, 0.508, 0.5034], ["Zr", 0.4212, 0.5124, 0.6079], ["O", 0.8176, 0.2565, 0.6017], ["O", 0.2219, 0.495, 0.9483], ["O", 0.0273, 0.0855, 0.6788], ["O", 0.6285, 0.1889, 0.4708], ["O", 0.9721, 0.4572, 0.6223], ["O", 0.8944, 0.8157, 0.8588], ["Zr", 0.6428, 0.2449, 0.6153], ["La", 0.6889, 0.9774, 0.5295], ["La", 0.9256, 0.8915, 0.6391], ["O", 0.6653, 0.4019, 0.5572], ["O", 0.2464, 0.2149, 0.5052], ["La", 0.5355, 0.7997, 0.6324], ["O", 0.2458, 0.5544, 0.7329], ["O", 0.9527, 0.2555, 0.882], ["La", 0.1383, 0.5402, 0.6547], ["O", 0.6314, 0.6783, 0.8603], ["O", 0.2252, 0.2557, 0.8793], ["O", 0.2858, 0.8337, 0.7517], ["O", 0.0982, 0.3768, 0.6978], ["O", 0.4256, 0.6027, 0.781], ["La", 0.4547, 0.2013, 0.9009], ["Zr", 0.2334, 0.1975, 0.8155], ["La", 0.7403, 0.9337, 0.8205], ["O", 0.8402, 0.2768, 0.7734], ["O", 0.4489, 0.2794, 0.9626], ["O", 0.0562, 0.5441, 0.7812], ["La", 0.4854, 0.8043, 0.8867]]}, "structure_after_r2scan": {"lattice_angstrom": [[11.347, 0.0, 0.0], [0.0, 11.347, 0.0], [0.0, 0.0, 31.617]], "sites_fractional": [["Al", 0.9795, 0.9807, 0.4544], ["Ga", 0.2801, 0.2611, 0.4509], ["Al", 0.9592, 0.4655, 0.454], ["Ga", 0.2386, 0.7308, 0.4461], ["Al", 0.5317, 0.0705, 0.4515], ["Ga", 0.7534, 0.2622, 0.4386], ["Al", 0.487, 0.476, 0.4404], ["Ga", 0.7714, 0.784, 0.4471], ["As", 0.1237, 0.3741, 0.4099], ["As", 0.3772, 0.1281, 0.4028], ["As", 0.125, 0.8777, 0.4076], ["As", 0.3784, 0.6274, 0.4023], ["As", 0.6261, 0.3789, 0.3943], ["As", 0.8789, 0.1174, 0.4036], ["As", 0.6265, 0.8978, 0.4071], ["As", 0.8731, 0.6245, 0.4076], ["Al", 0.0042, 0.2497, 0.3609], ["Ga", 0.25, 0.9979, 0.3596], ["Al", 0.9999, 0.7486, 0.3609], ["Ga", 0.245, 0.4969, 0.36], ["Al", 0.4988, 0.2491, 0.3562], ["Ga", 0.7521, 0.0027, 0.3575], ["Al", 0.5076, 0.7596, 0.3604], ["Ga", 0.7553, 0.5086, 0.357], ["As", 0.1246, 0.125, 0.314], ["As", 0.3754, 0.375, 0.314], ["As", 0.1246, 0.625, 0.314], ["As", 0.3754, 0.875, 0.314], ["As", 0.6246, 0.125, 0.314], ["As", 0.8754, 0.375, 0.314], ["As", 0.6246, 0.625, 0.314], ["As", 0.8754, 0.875, 0.314], ["Al", 0.0, 0.0, 0.2692], ["Ga", 0.25, 0.25, 0.2692], ["Al", 0.0, 0.5, 0.2692], ["Ga", 0.25, 0.75, 0.2692], ["Al", 0.5, 0.0, 0.2692], ["Ga", 0.75, 0.25, 0.2692], ["Al", 0.5, 0.5, 0.2692], ["Ga", 0.75, 0.75, 0.2692], ["As", 0.1246, 0.375, 0.2243], ["As", 0.3754, 0.125, 0.2243], ["As", 0.1246, 0.875, 0.2243], ["As", 0.3754, 0.625, 0.2243], ["As", 0.6246, 0.375, 0.2243], ["As", 0.8754, 0.125, 0.2243], ["As", 0.6246, 0.875, 0.2243], ["As", 0.8754, 0.625, 0.2243], ["Al", 0.0, 0.25, 0.1794], ["Ga", 0.25, 0.0, 0.1794], ["Al", 0.0, 0.75, 0.1794], ["Ga", 0.25, 0.5, 0.1794], ["Al", 0.5, 0.25, 0.1794], ["Ga", 0.75, 0.0, 0.1794], ["Al", 0.5, 0.75, 0.1794], ["Ga", 0.75, 0.5, 0.1794], ["As", 0.1246, 0.125, 0.1346], ["As", 0.3754, 0.375, 0.1346], ["As", 0.1246, 0.625, 0.1346], ["As", 0.3754, 0.875, 0.1346], ["As", 0.6246, 0.125, 0.1346], ["As", 0.8754, 0.375, 0.1346], ["As", 0.6246, 0.625, 0.1346], ["As", 0.8754, 0.875, 0.1346], ["Al", 0.0041, 0.9985, 0.0892], ["Ga", 0.2573, 0.2415, 0.09], ["Al", 0.9978, 0.5065, 0.0901], ["Ga", 0.2479, 0.7482, 0.0871], ["Al", 0.4993, 0.9975, 0.0916], ["Ga", 0.7456, 0.2538, 0.0899], ["Al", 0.503, 0.4958, 0.0876], ["Ga", 0.7485, 0.7475, 0.0904], ["As", 0.127, 0.373, 0.0486], ["As", 0.3803, 0.1129, 0.0445], ["As", 0.1201, 0.8729, 0.04], ["As", 0.3833, 0.6243, 0.04], ["As", 0.6203, 0.3679, 0.0404], ["As", 0.8749, 0.1268, 0.0486], ["As", 0.6124, 0.8656, 0.0474], ["As", 0.8732, 0.6298, 0.0445], ["Al", 0.9763, 0.2771, 0.0071], ["Ga", 0.2785, 0.9708, 0.9981], ["Al", 0.9511, 0.7887, 0.9978], ["Ga", 0.2511, 0.4899, 0.0038], ["Al", 0.5301, 0.2021, 0.9971], ["Ga", 0.7395, 0.9983, 0.01], ["Al", 0.4884, 0.7703, 0.9921], ["Ga", 0.7642, 0.4865, 0.9998], ["Zr", 0.5813, 0.6891, 0.7943], ["O", 0.8167, 0.8879, 0.5714], ["Zr", 0.2774, 0.4909, 0.8836], ["O", 0.7559, 0.5543, 0.9474], ["O", 0.7088, 0.7806, 0.5014], ["O", 0.5581, 0.9353, 0.5764], ["Zr", 0.1676, 0.062, 0.6407], ["Zr", 0.138, 0.4278, 0.7592], ["O", 0.6535, 0.3074, 0.9107], ["O", 0.1193, 0.5892, 0.8791], ["O", 0.1866, 0.8542, 0.8664], ["O", 0.2613, 0.193, 0.6179], ["O", 0.2773, 0.2991, 0.7599], ["O", 0.0266, 0.7685, 0.5782], ["O", 0.7459, 0.7676, 0.7805], ["La", 0.2341, 0.7891, 0.5639], ["O", 0.1208, 0.877, 0.6679], ["O", 0.4207, 0.6953, 0.5716], ["Zr", 0.1102, 0.1302, 0.539], ["O", 0.1953, 0.0513, 0.8034], ["O", 0.4854, 0.4393, 0.7243], ["La", 0.7697, 0.7716, 0.9184], ["O", 0.6562, 0.9831, 0.7478], ["O", 0.809, 0.4377, 0.6931], ["O", 0.2549, 0.4605, 0.8206], ["O", 0.8786, 0.374, 0.983], ["O", 0.5729, 0.1992, 0.5567], ["La", 0.8855, 0.4089, 0.5502], ["Zr", 0.0477, 0.9437, 0.8416], ["Zr", 0.2978, 0.872, 0.686], ["O", 0.3637, 0.712, 0.665], ["La", 0.9101, 0.6753, 0.8123], ["O", 0.7995, 0.7349, 0.6663], ["O", 0.8467, 0.5998, 0.874], ["Zr", 0.1478, 0.1589, 0.9216], ["La", 0.6829, 0.3575, 0.736], ["O", 0.3987, 0.3708, 0.4663], ["O", 0.495, 0.0098, 0.4989], ["La", 0.2022, 0.445, 0.5287], ["O", 0.5325, 0.3899, 0.635], ["O", 0.6303, 0.5117, 0.8016], ["O", 0.4493, 0.4205, 0.8735], ["O", 0.2543, 0.0596, 0.7], ["La", 0.9293, 0.2886, 0.6614], ["Zr", 0.6061, 0.0749, 0.6921], ["O", 0.6975, 0.9395, 0.6636], ["O", 0.7783, 0.1377, 0.8579], ["O", 0.0705, 0.2924, 0.7999], ["O", 0.312, 0.9353, 0.6213], ["O", 0.51, 0.1844, 0.7312], ["O", 0.0396, 0.0982, 0.8794], ["O", 0.5737, 0.5053, 0.4842], ["O", 0.6521, 0.9289, 0.8885], ["O", 0.3437, 0.6531, 0.8854], ["La", 0.772, 0.5613, 0.6377], ["O", 0.6496, 0.1117, 0.9794], ["O", 0.9422, 0.0539, 0.801], ["O", 0.3648, 0.8469, 0.9728], ["O", 0.9919, 0.7174, 0.9511], ["Zr", 0.8933, 0.7647, 0.5389], ["O", 0.224, 0.0212, 0.946], ["O", 0.0435, 0.0547, 0.5937], ["La", 0.8069, 0.1936, 0.9259], ["O", 0.8497, 0.3634, 0.4695], ["Zr", 0.7337, 0.8313, 0.718], ["Zr", 0.4128, 0.5968, 0.7148], ["O", 0.8097, 0.6218, 0.5598], ["O", 0.2291, 0.9931, 0.5403], ["O", 0.8412, 0.8906, 0.981], ["La", 0.415, 0.0069, 0.7691], ["O", 0.9062, 0.8567, 0.4751], ["Zr", 0.5395, 0.3476, 0.5203], ["O", 0.0638, 0.3039, 0.552], ["O", 0.0026, 0.0773, 0.495], ["O", 0.717, 0.2118, 0.6767], ["O", 0.0313, 0.2104, 0.9624], ["O", 0.0558, 0.8248, 0.7933], ["O", 0.575, 0.7014, 0.7239], ["O", 0.4653, 0.9406, 0.6949], ["O", 0.5148, 0.1426, 0.6398], ["O", 0.4088, 0.1843, 0.8221], ["O", 0.5809, 0.618, 0.6177], ["La", 0.4008, 0.0729, 0.5694], ["O", 0.4143, 0.4259, 0.5552], ["La", 0.6594, 0.4953, 0.8813], ["Zr", 0.9115, 0.2271, 0.8267], ["O", 0.8939, 0.8952, 0.7172], ["La", 0.9659, 0.5024, 0.9206], ["La", 0.4418, 0.4024, 0.7963], ["O", 0.573, 0.7432, 0.9482], ["La", 0.6032, 0.6398, 0.5375], ["O", 0.2315, 0.5589, 0.5904], ["La", 0.0649, 0.9887, 0.7391], ["La", 0.3719, 0.2748, 0.6823], ["La", 0.2236, 0.6965, 0.8011], ["La", 0.1862, 0.7484, 0.9255], ["O", 0.3317, 0.4818, 0.6621], ["O", 0.4997, 0.8568, 0.8113], ["O", 0.2252, 0.6851, 0.4989], ["O", 0.0155, 0.5163, 0.5015], ["Zr", 0.4152, 0.5339, 0.6082], ["O", 0.8089, 0.2752, 0.601], ["O", 0.215, 0.499, 0.9486], ["O", 0.0174, 0.1019, 0.6766], ["O", 0.6322, 0.1846, 0.4698], ["O", 0.9669, 0.4739, 0.6215], ["O", 0.898, 0.8581, 0.8596], ["Zr", 0.6341, 0.2646, 0.6148], ["La", 0.6816, 0.9988, 0.5293], ["La", 0.9175, 0.9066, 0.6386], ["O", 0.6598, 0.4189, 0.5561], ["O", 0.248, 0.2272, 0.5066], ["La", 0.5378, 0.8189, 0.6325], ["O", 0.2401, 0.5693, 0.7333], ["O", 0.9136, 0.3293, 0.882], ["La", 0.1321, 0.554, 0.6552], ["O", 0.6137, 0.6927, 0.8591], ["O", 0.241, 0.2687, 0.8827], ["O", 0.2785, 0.8462, 0.7484], ["O", 0.0903, 0.392, 0.6996], ["O", 0.4184, 0.6199, 0.7811], ["La", 0.479, 0.2217, 0.8941], ["Zr", 0.2288, 0.2161, 0.8168], ["La", 0.7364, 0.9678, 0.8221], ["O", 0.8089, 0.297, 0.7859], ["O", 0.4248, 0.237, 0.9598], ["O", 0.0525, 0.5656, 0.7829], ["La", 0.4792, 0.8264, 0.8872]]}, "definitions": "The barrier for holes is the channel's valence edge less the insulator's, and that for electrons is the insulator's conduction edge less the channel's. By our own rule, the glass's valence edge passes over one filled level for every 20 anions, which in oxides usually puts it 0.2 to 0.7 eV under the highest, and with nitrogen can put it further. Its conduction edge passes over up to as many empty levels that are spread over fewer than ten atoms.", "run_times": ["r²SCAN and HSE06 on the channel's crystal in our DFT code (8 atoms): 41 s on 16 vCPUs (AMD EPYC).", "melt, quench and vibrations of the glass with PET-MAD, 6 runs (100 atoms): 2,197 to 2,716 s each on 4 vCPUs (AMD EPYC).", "r²SCAN relaxation of the glass in our DFT code, 6 runs (100 atoms): 167 to 1,066 s each on 16 vCPUs (AMD EPYC, Intel Xeon).", "levels of the glass in our DFT code, once with HSE06 and twice with dielectric-dependent PBE0, 6 runs (100 atoms): 274 to 711 s each on 16 vCPUs (AMD EPYC, Intel Xeon).", "melt and quench of the insulator on the channel with PET-MAD, 10 runs (216 atoms): 861 to 2,227 s each on 16 vCPUs (AMD EPYC, Intel Xeon).", "r²SCAN relaxation of the stack in our DFT code, 10 runs (216 atoms): 243 to 708 s each on 16 vCPUs (Intel Xeon)."]}